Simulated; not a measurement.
{"formula": "SrCaAg2Bi2", "space_group": "P-3m1", "property": "Bader charges", "method": {"name": "r²SCAN+rVV10, with Bader's analysis of the density", "program": "our DFT code", "known_error": "In our tests on over 100 crystals, our DFT code's and VASP's mean charges of an element differed by 0.01 e in the median, and by about 0.3 e at most, in perchlorates, where our DFT code's match a calculation with all the electrons."}, "notes": ["A Bader charge is not an oxidation state: in a salt it's usually smaller, and in an alloy it also counts how the atoms share the space.", "Our own script averages the atoms' charges, and gives any maximum of the density on a bond between two like atoms of a non-metal or metalloid to those atoms.", "Electrons between the atoms, as in an electride, count as an atom's unless the density has a maximum there.", "The values leave out spin–orbit coupling."], "caution": "The crystal's structure or ground state is in some doubt; see the notes after the results.", "values": {"mean_charges_e": {"Sr": 1.42, "Ca": 1.42, "Ag": -0.41, "Bi": -1.01}, "mean_basin_volumes_Å3": {"Sr": 21.1, "Ca": 14.9, "Ag": 26.0, "Bi": 39.8}}, "structure": {"cell": {"a": 4.848, "c": 8.229}, "sites": [["Sr", "1a", 0, 0, 0], ["Ca", "1b", 0, 0, 0.5], ["Ag", "2d", "1/3", "2/3", 0.2961], ["Bi", "2d", "1/3", "2/3", 0.7469]], "relaxed_in": "r²SCAN+rVV10", "starting_structure": "a calculated one from the Alexandria database"}, "ground_state": {"method": "r²SCAN+rVV10", "program": "our DFT code", "energy_above_hull_meV_per_atom": 15, "magnetic_order": "none"}, "notes_on_the_results": {"notes": ["The remaining notes are on the crystal's structure and ground state.", "The ground state's bands, in r²SCAN+rVV10, touch or overlap only slightly, and that functional can close a real gap.", "Spin–orbit coupling takes the ground state's density of states at the Fermi level from 0.02 to 0.05 per eV per atom."]}, "run_times": {"this_property": ["Our DFT code, r²SCAN+rVV10 single point with Bader charges (6 atoms, 600 k-points): 15 s on 4 vCPUs (AMD EPYC)."]}}